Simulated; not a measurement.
{"material": "amorphous Al₅₇Si₃₃B₁₀ oxide", "family": "silicate glasses and oxynitrides", "design": {"base": "Al", "second": "B", "second_percent": 10, "third": "Si", "third_percent": 33, "fourth": null, "fourth_percent": 0, "nitrogen": 0}, "nominal_atomic_percent": {"Al": 21.39, "B": 3.75, "O": 62.48, "Si": 12.38}, "method": "One cell of this glass, which learned potentials quenched from the melt and DFT then relaxed. One cell's values scatter about the glass's. Springs kept the hot anions from pairing. So fast a quench leaves more disorder than a real glass has, and the composition may really crystallise or unmix. VASP then calculated the cells in r²SCAN+rVV10 at one k-point, without spin. A cell counts as relaxed if no force is over 0.15 eV/Å. A learned potential proposes how the ions follow a strain or a field, and directions in which it slides are pinned. That can leave one cell's modulus a fifth too high. The moduli are Voigt's averages, an upper bound. Neighbours are counted within 1.32 times the cation's usual distance to its three nearest anions, and their means are over the cations. The mean bond length averages each kind of bond's median. The formation energy is from the elements' crystals and molecules, whose runs had their own cutoff and k-meshes, with no correction. The electrons' responses are plain r²SCAN's. The spectrum is of independent electrons on a finer mesh, with the empty bands raised by HSE06's shift. Tauc's line is fitted where α is 30,000 to 200,000 per cm, and no gap is given where it ends well below the cells' lowest transitions. The index is at 633 nm, from ε∞ in a finite field, with that spectrum's dispersion.", "check_against_measurements": {"summary": "Against measurements on dense films and bulk glasses of oxides and oxynitrides, this method's mean error, and its root-mean-square error in a change, were: density 1% low and 5% (45 cases); Young's modulus 18% low and 21% (29 cases); index 1% high and 3% (34 cases); dielectric constant κ 3% low and 37% (76 cases); Tauc gap 13% low and 23% (31 cases, and 1 with no value). Over amorphous materials of all sorts, they were 1% high and 2% for 50 bond lengths, and 1% high and 13% for 53 coordination numbers. No formation energy or thermal conductivity was compared.", "properties": {"density": {"bar": "met", "least_change_taken_as_resolved": "12%"}, "Young's modulus": {"bar": "missed, with an error in a change of 21% (23% among films), against a bar of 11% and 64% for predicting no change", "least_change_taken_as_resolved": "26%"}, "refractive index": {"bar": "missed, with an error in a change of 4.1% among films, against a bar of 3.5% and 19% for predicting no change", "least_change_taken_as_resolved": "7%"}, "dielectric constant κ": {"bar": "missed, with an error in a change of 37% (45% among films), against a bar of 15% and 90% for predicting no change", "least_change_taken_as_resolved": "45%"}, "Tauc gap": {"bar": "missed, with an error in a change of 23%, against a bar of 9% and 39% for predicting no change", "least_change_taken_as_resolved": "26%"}, "mean bond length": {"bar": "missed, with an error in a change of 2.7% among films, against a bar of 2% and 22% for predicting no change", "least_change_taken_as_resolved": "4%"}, "mean coordination number": {"bar": "missed, with an error in a change of 13% (15% among films), against a bar of 10% and 69% for predicting no change", "least_change_taken_as_resolved": "17%"}}}, "atoms_in_the_cell": {"Al": 22, "B": 4, "O": 63, "Si": 12}, "density_g_per_cm3": 2.609, "youngs_modulus_gpa": 79.316, "mean_coordination": 4.132, "mean_bond_length_angstrom": 1.712, "formation_energy_ev_per_atom": -3.027, "static_dielectric_constant": 6.045, "refractive_index": 1.565, "tauc_gap_ev": 6.294, "bulk_modulus_gpa": 59.123, "shear_modulus_gpa": 31.07, "electronic_dielectric_constant": 2.419, "hse06_gap_between_levels_at_gamma_ev": 5.86, "failures": [], "structure_from_the_learned_potential": {"cubic_cell_side_angstrom": 10.815, "positions_angstrom": {"Al": [[0.959, 3.91, 7.445], [10.488, 8.621, 7.368], [1.088, 0.82, 6.333], [7.36, 9.81, 0.126], [0.248, 3.346, 4.606], [6.076, 9.573, 5.781], [8.79, 3.219, 8.946], [3.342, 9.749, 2.733], [2.165, 2.354, 0.427], [4.511, 0.991, 6.957], [9.422, 8.515, 2.325], [4.018, 4.115, 6.892], [9.395, 5.022, 2.069], [5.263, 0.956, 3.821], [2.328, 0.474, 8.735], [7.557, 8.117, 8.583], [6.379, 3.603, 3.186], [1.514, 7.245, 9.126], [3.794, 3.34, 9.279], [10.192, 6.308, 4.149], [1.881, 0.983, 3.302], [4.332, 7.527, 1.658]], "B": [[8.35, 1.62, 0.453], [2.956, 9.073, 10.51], [5.804, 9.861, 8.567], [8.513, 6.775, 6.377]], "O": [[6.596, 9.313, 7.511], [5.196, 6.435, 4.534], [2.639, 4.204, 8.03], [10.479, 8.766, 0.981], [2.673, 1.957, 9.555], [3.976, 6.129, 0.803], [1.175, 5.78, 9.888], [6.994, 9.094, 4.374], [7.881, 9.378, 1.842], [9.375, 9.977, 7.674], [4.881, 10.783, 8.335], [0.194, 8.489, 9.177], [10.052, 10.801, 10.071], [10.503, 4.008, 8.792], [0.72, 0.544, 4.608], [0.817, 3.404, 0.324], [0.637, 0.624, 8.077], [9.345, 6.102, 5.614], [4.548, 8.776, 5.694], [3.197, 4.569, 2.661], [2.944, 7.952, 9.753], [8.94, 7.566, 7.439], [1.61, 9.674, 3.198], [5.46, 5.2, 6.943], [9.256, 6.762, 2.707], [9.913, 9.208, 3.832], [4.578, 2.61, 7.605], [9.028, 1.724, 8.114], [10.591, 4.728, 3.467], [8.952, 1.41, 1.708], [5.682, 4.341, 1.79], [7.471, 0.682, 10.803], [9.687, 2.333, 4.136], [3.585, 3.506, 0.31], [7.613, 4.291, 8.295], [2.771, 0.624, 6.958], [2.998, 6.737, 5.758], [0.611, 9.508, 6.062], [1.858, 2.728, 3.881], [6.717, 4.389, 4.719], [0.635, 2.583, 6.291], [8.614, 2.752, 10.598], [9.785, 5.218, 0.406], [5.553, 0.492, 5.589], [5.975, 7.848, 2.05], [8.181, 3.817, 2.541], [0.918, 4.988, 6.002], [3.498, 0.39, 3.776], [2.438, 10.215, 10.051], [5.448, 10.331, 2.679], [0.757, 7.246, 4.635], [6.991, 1.86, 3.445], [6.144, 9.29, 9.765], [3.651, 8.026, 3.323], [1.003, 7.218, 7.355], [7.175, 6.779, 6.133], [2.098, 1.148, 1.614], [4.689, 2.656, 3.602], [5.103, 4.514, 9.327], [8.525, 8.717, 10.039], [3.493, 9.01, 1.027], [3.494, 4.125, 5.301], [6.672, 6.676, 8.897]], "Si": [[8.563, 2.251, 3.021], [3.312, 3.52, 3.86], [6.203, 5.647, 5.497], [6.548, 9.124, 2.832], [6.301, 5.177, 8.517], [0.178, 4.622, 10.343], [4.185, 4.649, 1.337], [0.508, 9.676, 4.408], [9.859, 0.444, 8.493], [1.423, 6.537, 5.921], [4.063, 7.535, 4.842], [10.1, 9.194, 10.329]]}}, "structure_relaxed_by_dft": {"cubic_cell_side_angstrom": 10.805, "positions_angstrom": {"Al": [[0.956, 3.907, 7.438], [10.481, 8.616, 7.361], [1.09, 0.827, 6.325], [7.332, 9.802, 0.138], [0.25, 3.34, 4.606], [6.094, 9.569, 5.792], [8.78, 3.226, 8.922], [3.343, 9.74, 2.73], [2.154, 2.346, 0.416], [4.516, 0.995, 6.943], [9.415, 8.5, 2.322], [4.011, 4.119, 6.894], [9.383, 5.013, 2.06], [5.271, 0.954, 3.814], [2.335, 0.468, 8.715], [7.562, 8.108, 8.573], [6.373, 3.596, 3.181], [1.511, 7.248, 9.109], [3.792, 3.333, 9.275], [10.2, 6.292, 4.133], [1.88, 0.978, 3.297], [4.324, 7.514, 1.668]], "B": [[8.333, 1.623, 0.453], [2.962, 9.062, 10.497], [5.776, 9.846, 8.579], [8.518, 6.763, 6.37]], "O": [[6.592, 9.3, 7.526], [5.193, 6.424, 4.53], [2.63, 4.203, 8.028], [10.467, 8.76, 0.978], [2.672, 1.953, 9.539], [3.962, 6.125, 0.798], [1.164, 5.792, 9.885], [7.01, 9.079, 4.384], [7.871, 9.35, 1.838], [9.364, 9.97, 7.655], [4.852, 10.766, 8.32], [0.195, 8.492, 9.168], [10.034, 0.004, 10.057], [10.49, 4.012, 8.775], [0.719, 0.544, 4.604], [0.811, 3.402, 0.306], [0.643, 0.616, 8.066], [9.35, 6.097, 5.597], [4.566, 8.776, 5.696], [3.192, 4.572, 2.663], [2.95, 7.941, 9.735], [8.942, 7.555, 7.435], [1.613, 9.663, 3.199], [5.45, 5.202, 6.945], [9.256, 6.75, 2.698], [9.898, 9.202, 3.824], [4.573, 2.611, 7.596], [9.022, 1.734, 8.091], [10.585, 4.71, 3.45], [8.963, 1.415, 1.706], [5.674, 4.332, 1.785], [7.429, 0.687, 0.024], [9.673, 2.328, 4.152], [3.572, 3.496, 0.314], [7.61, 4.303, 8.27], [2.774, 0.632, 6.937], [3.005, 6.744, 5.77], [0.613, 9.493, 6.056], [1.862, 2.722, 3.886], [6.706, 4.37, 4.722], [0.637, 2.583, 6.287], [8.597, 2.745, 10.568], [9.755, 5.213, 0.393], [5.56, 0.492, 5.583], [5.967, 7.822, 2.071], [8.17, 3.809, 2.541], [0.922, 4.982, 5.992], [3.503, 0.393, 3.764], [2.438, 10.203, 10.035], [5.452, 10.31, 2.685], [0.771, 7.235, 4.619], [6.981, 1.848, 3.435], [6.104, 9.29, 9.786], [3.648, 8.02, 3.328], [0.999, 7.216, 7.348], [7.176, 6.762, 6.131], [2.071, 1.15, 1.61], [4.688, 2.654, 3.604], [5.102, 4.503, 9.326], [8.508, 8.731, 10.024], [3.496, 8.999, 1.03], [3.495, 4.138, 5.301], [6.665, 6.679, 8.896]], "Si": [[8.557, 2.242, 3.024], [3.312, 3.522, 3.864], [6.197, 5.635, 5.497], [6.55, 9.1, 2.845], [6.292, 5.18, 8.513], [0.169, 4.626, 10.325], [4.177, 4.645, 1.332], [0.506, 9.668, 4.404], [9.849, 0.45, 8.472], [1.429, 6.533, 5.916], [4.07, 7.534, 4.847], [10.089, 9.201, 10.319]]}}, "run_times": ["melt and quench on the learned potential PET-MAD-S 1.6 (with VASP's single points, to correct its pressure), 6 runs (96 to 104 atoms): 8,415 to 8,962 s each on 4 vCPUs (AMD EPYC).", "r²SCAN+rVV10 relaxation in VASP, 6 runs (96 to 104 atoms): 283 to 625 s each on 16 vCPUs (AMD EPYC, Intel Xeon).", "r²SCAN response to a field in VASP, 4 runs (96 to 101 atoms): 883 to 2,445 s each on 16 vCPUs (AMD EPYC).", "r²SCAN response to a field in VASP (again, by damped steps, as the Born charges had missed their sum rule) (101 atoms): 1,943 s on 16 vCPUs (AMD EPYC).", "r²SCAN+rVV10 force constants in VASP, 4 runs (96 to 101 atoms): 429 to 673 s each on 16 vCPUs (AMD EPYC, Intel Xeon).", "r²SCAN+rVV10 elastic constants in VASP, 6 runs (96 to 104 atoms): 605 to 967 s each on 16 vCPUs (AMD EPYC, Intel Xeon).", "HSE06 levels in VASP, 4 runs (96 to 101 atoms): 118 to 162 s each on 16 vCPUs (AMD EPYC, Intel Xeon).", "r²SCAN optical spectrum in VASP, 4 runs (96 to 101 atoms): 398 to 570 s each on 16 vCPUs (AMD EPYC, Intel Xeon)."]}